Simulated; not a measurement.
{"formula": "KGaCr2O8", "space_group": "P-3", "property": "relaxed structure and formation energy", "method": {"name": "r²SCAN", "program": "dft", "known_error": "On oxides and halides in our tests, it missed measured formation enthalpies by 0.07 eV per atom and volumes by 1% on average. Its competing phases and elements may have used any of our builds. Put on one zero, their energies agreed within 0.13 meV per atom in nine of ten, but about one magnetic run in fifty ended in another state."}, "notes": ["A learned potential took the relaxation's first steps, and DFT finished it. No distortion of lower symmetry was looked for, except any that an order of spins or orbitals brings, so the crystal may be unstable against one.", "The hull is built from a list of measured and predicted phases of these elements, in the same method. Most of those were relaxed by a learned potential and then loosely by DFT, which in a few left the potential's cell as it was.", "In our tests the cohesive energies of 22 transition metals missed by 0.4 eV per atom on average, and a compound carries its elements' errors in proportion.", "A label such as O1 counts that element's sites, in the structure's order.", "In a chromate or an alkali metal's vanadate, the gap in r²SCAN can be too wide, as four were by 15 to 23% in our tests."], "structure": {"cell": {"a": 5.146, "c": 7.417}, "sites": [["K", "1a", 0, 0, 0], ["Ga", "1b", 0, 0, 0.5], ["Cr", "2d", "1/3", "2/3", 0.2726], ["O", "2d", "1/3", "2/3", 0.0573], ["O", "6g", 0.0694, 0.3323, 0.3421]], "relaxed_in": "r²SCAN", "before_relaxation": {"source": "a calculated one from the Alexandria database", "space_group": "P-3", "cell": {"a": 5.267, "c": 7.691}, "sites": [["K", "1a", 0, 0, 0], ["Ga", "1b", 0, 0, 0.5], ["Cr", "2d", "1/3", "2/3", 0.2775], ["O", "2d", "1/3", "2/3", 0.066], ["O", "6g", 0.0788, 0.3313, 0.3449]]}}, "values": {"formation_energy_eV_per_atom": -1.959, "energy_above_hull_meV_per_atom": 6, "cohesive_energy_eV_per_atom": 4.74, "band_gap_eV": 2.77, "gap_is_direct": false, "least_direct_gap_eV": 2.92, "density_g_per_cm3": 3.33, "volume_Å3_per_atom": 14.18, "magnetic_order": "none", "dimensions_of_bonding": 3, "is_polar": false, "nearest_neighbours_Å": {"Cr–O": 1.6, "Ga–O": 1.95, "K–O": 2.98}, "neighbours": {"K": "12 O (6 at 2.98 and 6 at 3.00 Å) [distorted KO₁₂ cuboctahedron]", "Ga": "6 O at 1.95 Å [GaO₆ octahedron]", "Cr": "4 O (1 at 1.60 and 3 at 1.65 Å) [CrO₄ tetrahedron]", "O1": "1 Cr at 1.60 Å and 3 K at 3.00 Å", "O2": "1 Cr at 1.65 Å, 1 Ga at 1.95 Å (Cr–O–Ga 143°) and 1 K at 2.98 Å"}, "shortest_distances_of_other_pairs_Å": {"Ga–Cr": 3.42, "K–Cr": 3.59, "K–Ga": 3.71}, "lowest_mixture_of_other_formulas": [{"formula": "KCr3O8", "space_group": "C2/m", "share_of_atoms": 0.5, "formation_energy_eV_per_atom": -2.062, "structure_is_from": "the Materials Project"}, {"formula": "K2Cr2O7", "space_group": "C2/c", "share_of_atoms": 0.229, "formation_energy_eV_per_atom": -2.031, "structure_is_from": "the Materials Project"}, {"formula": "Ga2O3", "space_group": "C2/m", "share_of_atoms": 0.208, "formation_energy_eV_per_atom": -2.087, "structure_is_from": "the Materials Project"}, {"formula": "O2", "space_group": "C2/m", "share_of_atoms": 0.062, "formation_energy_eV_per_atom": -0.028, "structure_is_from": "the Materials Project"}], "energy_above_that_mixture_meV_per_atom": -26}, "notes_on_the_results": {"notes": ["Through its 6 O, Ga shares corners with 6 Cr. Through its 4 O, Cr shares corners with 3 Ga. That count leaves out K.", "The formation energy is relative to bcc K, α-Ga, antiferromagnetic bcc Cr and O₂ molecules.", "The crystal lies 6 meV per atom above another structure of this formula, one from our own calculations in space group C2/m. That structure has a formation energy of −1.965 eV per atom and 14.8 Å³ per atom, and is listed with 12 atoms in its primitive cell. On its own mesh of k-points, that structure's gap is 2.6 eV in r²SCAN.", "No moments survive from a start with parallel spins.", "The band gap is indirect, from A to a point near k = (0.66, −0.33, 0.17). The least direct gap lies at a point near k = (0.59, −0.39, 0.11). Here k is in the reciprocal axes of the conventional cell."]}, "run_times": {"relaxation_and_ground_state": ["The learned potential PET-OMat, first guess at the structure, which DFT may not use (12 atoms): 11 s on 4 vCPUs (AMD EPYC).", "r²SCAN single point, 2 runs (12 atoms): 11 s (48 k-points, spin-polarised) and 22 s (245 k-points) on 4 vCPUs (Intel Xeon).", "r²SCAN relaxation (12 atoms, 48 k-points, 8 steps): 15 s on 4 vCPUs (Intel Xeon).", "r²SCAN single point with band energies, 3 runs (12 atoms, 75 k-points): from 11 s (bands at 36 k-points) to 20 s (bands at 70 k-points) on 4 vCPUs (Intel Xeon), summing to 44 s.", "Together these used 6.9 vCPU-minutes."]}}